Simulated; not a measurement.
{"formula": "RhClF8", "space_group": "P-1", "property": "refractive index and optical absorption", "method": {"name": "r²SCAN+rVV10 by independent particles, moved to HSE06's gap, without excitons, local fields, phonons or spin–orbit coupling", "program": "dft", "known_error": "We have no test on magnets, and in our tests on 54 other crystals with direct gaps over 1.2 eV, it missed the refractive index measured below the gap by 3% on average."}, "notes": ["The onsets share the error of HSE06's gap. In our one test on a magnet of a 4d or 5d metal HSE06's gap was about 2 eV wider than the measured one, and in 44 magnetic insulators of 3d metals it missed by 0.7 eV on average.", "The remaining notes are on the crystal's structure and ground state.", "Without a U, the gap in r²SCAN+rVV10 of a compound with moments on an open d shell can be several times too narrow.", "r²SCAN+rVV10 can choose the wrong magnetic order, or give one to a crystal that really has none."], "caution": "Some of these results are doubtful; see the notes after them.", "structure": {"cell": {"a": 5.287, "b": 5.377, "c": 9.739, "alpha": 80.6, "beta": 78.12, "gamma": 87.87}, "sites": [["Rh", "1a", 0, 0, 0], ["Rh", "1b", 0, 0, 0.5], ["Cl", "2i", 0.3162, 0.6133, 0.2477], ["F", "2i", 0.1083, 0.6696, 0.0712], ["F", "2i", -0.0202, 0.7357, 0.3934], ["F", "2i", 0.2178, 0.1346, 0.0968], ["F", "2i", 0.1378, 0.7782, 0.6282], ["F", "2i", 0.3281, 0.0833, 0.3894], ["F", "2i", 0.2681, 1.0165, 0.8456], ["F", "2i", 0.5358, 0.4213, 0.6229], ["F", "2i", 0.4507, 0.4937, 0.8598]], "relaxed_in": "r²SCAN+rVV10", "starting_structure": "a guess, made by putting other elements into another crystal's structure, and relaxing or resizing it with learned potentials"}, "values": {"refractive_index_at_long_wavelengths": 1.85, "electronic_permittivity": 3.44, "refractive_index_at_589_nm": 1.9, "refractive_index_at_589_nm_by_polarisation": {"at 15° from b": 1.75, "at 24° from a": 1.92, "at 9° from c": 2.02}, "birefringence_at_long_wavelengths": 0.242, "birefringence_at_589_nm": 0.272, "abbe_number": null, "onset_of_direct_absorption_at_1_per_μm_eV": 2.03, "onset_above_band_gap_eV": 0.03, "onset_of_direct_absorption_at_10_per_μm_eV": 3.56, "direct_absorption_at_589_nm_per_μm": 1.0, "efficiency_of_an_ideal_solar_cell_0.5_μm_thick_by_direct_absorption_percent": 9.0}, "ground_state": {"method": "r²SCAN+rVV10", "program": "dft", "energy_above_hull_meV_per_atom": 0, "magnetic_order": "antiferromagnetic"}, "notes_on_the_results": {"notes": ["Every transition is moved up by 1.61 eV, which makes the least direct gap 2.03 eV, as in HSE06. The band gap in HSE06 is 2.00 eV, and without phonons nothing is absorbed between the two.", "The transition across r²SCAN+rVV10's least direct gap is forbidden or nearly so: its Kane energy 2|p|²/m is under 0.01 eV. No transition at that point up to 3.0 eV higher has a mean Kane energy of 1 eV.", "Some polarisation reaches 1 per μm at 2.03 eV, but from 2.14 to 2.34 eV none does, and only at 2.86 eV do they all. The first polarisation lies at 45° from a and the last at 46° from b, 81° apart. In between, the strongest absorption falls back to 0.00 per μm, at 2.23 eV.", "Up to 9 eV, the mean ε₂, smoothed by 0.1 eV, has peaks of 0.87 at 3.5 eV, 4.7 at 4.5 eV and 5.6 at 8.0 eV.", "Light of 589 nm lies above the direct gap, so the index there is the real part of a complex one, which we haven't tested and which can change fast with the wavelength. The mean index rises by 0.0951 from 656 to 486 nm, for an Abbe number of 9.5, which doesn't count, since the crystal absorbs at or near those wavelengths.", "Sunlight (AM1.5G) offers 14.6 mA/cm² above the band gap of 2.00 eV, of which a film 500 nm thick on a mirror, with no reflection at its front, absorbs 5.8. With only the radiative loss of a perfect absorber with that gap, a film's efficiency would be 9.0%. That is as uncertain as the absorption near the edge.", "The shift exceeds the gap that it corrects, so the strength of the absorption near the edge is uncertain. Where that absorption is strong, the index is uncertain too, even at long wavelengths. In a magnet one shift for all transitions is crude, and those within an ion's own shell, which colour many such crystals, are missing.", "A weaker band lies below the main absorption, and the onset at 1 per μm may be either's.", "The remaining notes are on the crystal's structure and ground state.", "The crystal's relaxation moved far from the starting structure.", "The ground state leaves out spin–orbit coupling, which is strong on Rh, and can change or remove the moments, and with them the order and any gap."]}, "run_times": {"this_property": ["HSE06 single point with band energies (40 atoms, 18 k-points, bands at 6 k-points, spin-polarised): 2.1 min on 32 vCPUs (Intel Xeon).", "r²SCAN+rVV10 single point with independent-particle optics (40 atoms, 96 k-points, 296 bands, k·p interpolation between the k-points, spin-polarised): 5.1 min on 16 vCPUs (Intel Xeon).", "r²SCAN+rVV10 single point with independent-particle optics (40 atoms, 96 k-points, 1 k-point for the optics, 66 empty bands, spin-polarised): 2.9 min on 16 vCPUs (Intel Xeon).", "Together these used 3.3 vCPU-hours."]}}